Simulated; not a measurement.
{"formula": "Y3CBi", "space_group": "P4/mbm", "property": "relaxed structure and formation energy", "method": {"name": "r²SCAN", "program": "dft", "known_error": "On compounds other than oxides and halides in our tests, it missed measured formation enthalpies by 0.06 eV per atom and volumes by 1.6% on average. Its competing phases and elements may have used any of our builds. Put on one zero, their energies agreed within 0.13 meV per atom in nine of ten, but about one magnetic run in fifty ended in another state."}, "notes": ["A learned potential took the relaxation's first steps, and DFT finished it. No distortion of lower symmetry was looked for, except any that an order of spins or orbitals brings, so the crystal may be unstable against one.", "The values with spin–orbit coupling rest on a further run, with no atom moved. All the others leave it out. In our tests on four compounds of Pb, formation energies lay 0.12 eV per atom below measured enthalpies on average without the coupling, and 0.03 below with it.", "The hull is built from a list of measured and predicted phases of these elements, in the same method. Most of those were relaxed by a learned potential and then loosely by DFT, which in a few left the potential's cell as it was.", "In our tests the cohesive energies of 22 transition metals missed by 0.4 eV per atom on average, and a compound carries its elements' errors in proportion.", "Without spin–orbit coupling, which lowers free atoms of Tl, Pb, Bi and Po, the cohesive energy is too high.", "The states at the Fermi level are averaged over about 0.1 eV.", "A label such as Y1 counts that element's sites, in the structure's order.", "The formation energy is relative to hcp Y (ferromagnetic in r²SCAN, unlike the real metal; the moments lower that metal by about 40 meV per Y atom), graphite and rhombohedral Bi."], "values": {"formation_energy_eV_per_atom": -0.687, "energy_above_hull_meV_per_atom": 19, "cohesive_energy_eV_per_atom": 5.14, "band_gap_eV": 0.0, "states_at_fermi_level_per_eV_per_atom": 0.61, "unenhanced_sommerfeld_coefficient_mJ_per_K2_per_mol_of_atoms": 1.43, "density_g_per_cm3": 6.82, "volume_Å3_per_atom": 23.76, "magnetic_order": "none", "formation_energy_with_spin_orbit_eV_per_atom": -0.664, "band_gap_with_spin_orbit_eV": 0.0, "states_at_fermi_level_with_spin_orbit_per_eV_per_atom": 0.61, "dimensions_of_bonding": 3, "is_polar": false, "nearest_neighbours_Å": {"Y–C": 2.46, "Y–Bi": 3.31}, "neighbours": {"Y1": "2 C at 2.47 Å (180° apart), 4 Bi at 3.47 Å and 8 Y at 3.49 Å", "Y2": "2 C at 2.46 Å (169° apart), 4 Bi (2 at 3.31 and 2 at 3.65 Å) and 8 Y (4 at 3.48 and 4 at 3.49 Å)", "C": "6 Y (4 at 2.46 and 2 at 2.47 Å) [CY₆ octahedron]", "Bi": "12 Y (4 at 3.31, 4 at 3.47 and 4 at 3.65 Å) [cuboctahedron]"}, "lowest_mixture_of_other_formulas": [{"formula": "Y2C", "space_group": "R-3m", "share_of_atoms": 0.6, "formation_energy_eV_per_atom": -0.418, "structure_is_from": "the Materials Project"}, {"formula": "YBi", "space_group": "Fm-3m", "share_of_atoms": 0.4, "formation_energy_eV_per_atom": -1.128, "structure_is_from": "the Materials Project"}], "energy_above_that_mixture_meV_per_atom": 15}, "structure": {"cell": {"a": 6.936, "c": 4.938}, "sites": [["Y", "2a", 0, 0, 0], ["Y", "4h", 0.2255, 0.7255, 0.5], ["C", "2b", 0, 0, 0.5], ["Bi", "2d", 0, 0.5, 0]], "relaxed_in": "r²SCAN", "before_relaxation": {"source": "a calculated one from the Alexandria database", "space_group": "P4/mbm", "cell": {"a": 6.972, "c": 4.949}, "sites": [["Y", "2a", 0, 0, 0], ["Y", "4h", 0.2313, 0.7313, 0.5], ["C", "2b", 0, 0, 0.5], ["Bi", "2d", 0, 0.5, 0]]}}, "notes_on_the_results": {"notes": ["The crystal lies 19 meV per atom above another structure of this formula, one from OQMD in space group Cmmm. That structure has a formation energy of −0.706 eV per atom and 24.3 Å³ per atom, and is listed with 10 atoms in its primitive cell. On its own mesh of k-points, that structure's gap is zero in r²SCAN.", "No lower state came from starting with parallel spins. The first, coarse run had moments, which died in the relaxation."]}, "run_times": {"relaxation_and_ground_state": ["The learned potential PET-MAD, first guess at the structure, which DFT may not use (10 atoms): 10 s on 4 vCPUs (AMD EPYC).", "r²SCAN single point, 5 runs (10 atoms): from 14 s (175 k-points, light settings) to 31 s (175 k-points, spin-polarised, light settings) on 4 vCPUs (Intel Xeon), summing to 1.9 min.", "r²SCAN relaxation (10 atoms, 160 k-points, spin-polarised, 5 steps): 15 s on 16 vCPUs (Intel Xeon).", "r²SCAN single point with band energies (10 atoms, 180 k-points, bands at 118 k-points): 13 s on 16 vCPUs (Intel Xeon).", "r²SCAN single point with density of states (10 atoms, 108 k-points, 864-point k-mesh for the density of states): 24 s on 4 vCPUs (Intel Xeon).", "r²SCAN+SOC single point with density of states (10 atoms, 108 k-points, 864-point k-mesh for the density of states): 27 s on 16 vCPUs (Intel Xeon).", "Together these used 24 vCPU-minutes."]}}